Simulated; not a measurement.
{"material": "monolayer PtSe₂ on Al(110)", "family": "contacts to monolayer semiconductors", "design": {"channel": "PtSe2", "contact": "Al", "face": "(110)"}, "system": "monolayer PtSe₂ on Al(110)", "channel": "PtSe₂", "contact": "Al", "contact_structure": "fcc", "contact_face": "(110)", "method": "One unstrained sheet on a slab of the contact, relaxed in r²SCAN+rVV10 by our DFT code, with 0.1 eV of Gaussian smearing, from a structure that the learned potential PET-MAD had chosen and relaxed. The Fermi level and the electrostatic potential are from r²SCAN+rVV10 single points in our DFT code. The work of separation is from r²SCAN+rVV10 single points on the whole and its two parts, in our DFT code. The free sheet's HSE06 band edges, from our DFT code, with corrections for spin–orbit coupling and the k-mesh from r²SCAN+rVV10 in VASP 6.6.1 (our patched build), are placed by the electrostatic potential at the sheet's innermost atoms. The values are the cells' weighted mean. The sheet can shift the work function even of this contact's underside, so that is taken from a single point on each bare slab, with the contact's atoms left in place, in r²SCAN+rVV10 in our DFT code. The change in the vacuum level is counted from that bare underside too, so it includes any change that the sheet makes by moving the contact's top atoms.", "check_against_measurements": {"summary": "Against published spectra of 18 monolayers on clean conductors (such as those of Bruix et al.), hole barriers were 0.20 eV off (root mean square, and 0.64 at worst), and the change from one channel to another 0.13 eV off, while three monolayer transistors' electron barriers (Xing et al. and Liu et al.) were 0.16 to 0.63 eV under the calculated ones. The change from one contact to another is much less sure: in those spectra it was 0.23 eV off, no better than predicting no change (0.20), and in devices, mostly of thicker flakes that were calculated as one sheet, it was 0.34 eV off against 0.42, a gain that rests on one laboratory's series, with only 5 of 14 large calculated changes measured at half their size or more. One more measured contact gave no result, as its relaxation didn't settle. A later comparison, with one spectrum each of MoSSe, WSSe, PtTe₂, phosphorene, arsenene and PbI₂ (such as that of Sakano et al.), was worse: their hole barriers were 0.38 eV off (0.73 for phosphorene), and a change of channel 0.41 eV, against 0.73 for predicting none. Beyond those, only the dichalcogenides of Mo and W, PtSe₂, InSe and GaSe were compared. The other properties, the metallic compounds and most of the other contacts weren't.", "properties": {"electron barrier": {"bar": "missed, with an error of 0.23 eV in a change of contact in spectra, against 0.20 for predicting no change, though it met the bar in devices and, over all the spectra, for a change of channel", "least_change_taken_as_resolved": "0.45 eV"}, "hole barrier": {"bar": "missed, with an error of 0.23 eV in a change of contact in spectra, against 0.20 for predicting no change, though it met the bar in devices and, over all the spectra, for a change of channel", "least_change_taken_as_resolved": "0.45 eV"}}, "failed": {"a barrier's change between two contacts, against spectra": "an error in a change of 0.23 eV, against a bar of 0.40 and 0.20 for predicting no change, though it beat that against devices"}}, "limits": "This is an ideal, clean and static contact to an undoped sheet, unlike a metal that is evaporated straight onto one. The free sheet's edges are moved rigidly, which leaves out the contact's screening of the gap and the mixing of their states. Barriers read from transistors can be far lower. Only pure Fe, Co and Ni have spin, and no charge density wave is looked for, though a contact's free top layer can relax into one. A thin slab's work function and the change in its vacuum level swing with its thickness, and the sheet can settle differently on each slab. Here the two slabs' changes are 0.04 eV apart (0.9% of the work function).", "caution": "Some of these results are doubtful; see the notes after them.", "definitions": "The electron barrier is the sheet's conduction edge less the Fermi level, and the hole barrier the Fermi level less its valence edge. The spacing is between the two facing planes of atoms. The work of separation parts the two without letting either relax.", "free_sheet": {"structure": "1T", "lattice_A": [3.684, 3.684], "ionisation_energy_eV": 5.874, "electron_affinity_eV": 4.133}, "values": {"electron_barrier_eV": null, "hole_barrier_eV": null, "work_function_of_slab_underside_eV": 4.061, "vacuum_level_change_on_adding_sheet_eV": 0.768, "rigid_work_of_separation_J_per_m2": 0.871, "spacing_between_outer_planes_A": 2.367}, "cells": [{"contact_thickness": "6 planes", "contact_strains": [-0.0003, -0.0293], "area_A2": 152.83, "weight": 0.5, "values": {"electron_barrier_eV": null, "hole_barrier_eV": null, "work_function_of_slab_underside_eV": 4.077, "vacuum_level_change_on_adding_sheet_eV": 0.75, "rigid_work_of_separation_J_per_m2": 0.917, "spacing_between_outer_planes_A": 2.343}, "largest_force_eV_per_A": 0.008, "structure_from_learned_potential": {"cell_A": [[-1.842, 9.572, 0.0], [-14.738, -6.382, 0.0], [0.0, 0.0, 26.31]], "symbols": ["Pt", "Se", "Se", "Pt", "Se", "Se", "Pt", "Se", "Se", "Pt", "Se", "Se", "Pt", "Se", "Se", "Pt", "Se", "Se", "Pt", "Se", "Se", "Pt", "Se", "Se", "Pt", "Se", "Se", "Pt", "Se", "Se", "Pt", "Se", "Se", "Pt", "Se", "Se", "Pt", "Se", "Se", "Al", "Al", "Al", "Al", "Al", "Al", "Al", "Al", "Al", "Al", "Al", "Al", "Al", "Al", "Al", "Al", "Al", "Al", "Al", "Al", "Al", "Al", "Al", "Al", "Al", "Al", "Al", "Al", "Al", "Al", "Al", "Al", "Al", "Al", "Al", "Al", "Al", "Al", "Al", "Al", "Al", "Al", "Al", "Al", "Al", "Al", "Al", "Al", "Al", "Al", "Al", "Al", "Al", "Al", "Al", "Al", "Al", "Al", "Al", "Al", "Al", "Al", "Al", "Al", "Al", "Al", "Al", "Al", "Al", "Al", "Al", "Al", "Al", "Al", "Al", "Al", "Al", "Al", "Al", "Al", "Al", "Al", "Al", "Al"], "positions_A": [[-13.864, 5.05, 17.959], [-13.853, 7.197, 19.31], [-12.071, 6.111, 16.626], [-15.706, 8.211, 17.942], [-15.717, 10.314, 19.306], [-13.868, 9.346, 16.586], [-10.188, 5.048, 17.884], [-10.157, 7.182, 19.219], [-8.411, 6.092, 16.408], [-12.038, 8.269, 17.922], [-12.0, 10.408, 19.255], [-10.254, 9.303, 16.55], [-13.87, 11.432, 17.947], [-13.856, 13.548, 19.299], [-12.08, 12.529, 16.504], [-8.337, 8.205, 17.79], [-8.322, 10.355, 19.119], [-6.496, 9.226, 16.39], [-10.195, 11.446, 17.812], [-10.15, 13.567, 19.138], [-8.372, 12.463, 16.367], [-4.641, 8.181, 17.761], [-4.665, 10.263, 19.142], [-2.703, 9.274, 16.526], [-6.473, 11.354, 17.766], [-6.513, 13.517, 19.081], [-4.594, 12.357, 16.431], [-8.348, 14.586, 17.712], [-8.338, 16.688, 19.073], [-6.455, 15.66, 16.357], [-0.951, 8.195, 17.92], [-0.966, 10.349, 19.284], [0.873, 9.263, 16.622], [-2.793, 11.374, 17.873], [-2.84, 13.469, 19.233], [-0.908, 12.504, 16.593], [-4.638, 14.549, 17.807], [-4.675, 16.692, 19.169], [-2.764, 15.587, 16.536], [-0.073, 0.027, 14.105], [-0.933, 4.888, 14.14], [-2.555, 1.252, 14.132], [-3.44, 5.959, 14.036], [-5.021, 2.316, 14.022], [-6.544, -1.411, 14.017], [-5.95, 7.076, 14.074], [-7.529, 3.404, 14.038], [-9.042, -0.256, 14.088], [-10.623, -3.861, 14.133], [-9.986, 4.473, 14.129], [-11.596, 0.821, 14.15], [-13.212, -2.776, 14.141], [-14.063, 2.126, 14.151], [-12.704, -5.107, 12.777], [-13.631, -0.337, 12.766], [-0.496, 2.408, 12.766], [-1.371, 7.246, 12.771], [-2.958, 3.589, 12.741], [-4.53, -0.079, 12.737], [-3.917, 8.337, 12.758], [-5.48, 4.681, 12.736], [-7.04, 1.018, 12.748], [-8.614, -2.647, 12.769], [-7.971, 5.784, 12.728], [-9.566, 2.114, 12.757], [-11.13, -1.511, 12.776], [-12.04, 3.298, 12.774], [-10.659, -3.875, 11.216], [-11.58, 0.912, 11.216], [-13.159, -2.735, 11.216], [-14.08, 2.051, 11.216], [-0.921, 4.786, 11.216], [-2.5, 1.14, 11.216], [0.0, 0.0, 11.216], [-3.421, 5.926, 11.216], [-5.0, 2.279, 11.216], [-6.579, -1.368, 11.216], [-5.921, 7.065, 11.216], [-7.5, 3.419, 11.216], [-9.08, -0.228, 11.216], [-10.001, 4.558, 11.216], [-8.619, -2.621, 9.843], [-9.54, 2.165, 9.843], [-11.119, -1.482, 9.843], [-12.04, 3.305, 9.843], [-13.619, -0.342, 9.843], [-0.461, 2.393, 9.843], [-12.698, -5.128, 9.843], [-1.382, 7.179, 9.843], [-2.961, 3.533, 9.843], [-4.54, -0.114, 9.843], [-3.882, 8.319, 9.843], [-5.461, 4.672, 9.843], [-7.04, 1.026, 9.843], [-7.961, 5.812, 9.843], [-6.579, -1.368, 8.344], [-7.5, 3.419, 8.344], [-9.08, -0.228, 8.344], [-10.001, 4.558, 8.344], [-11.58, 0.912, 8.344], [-13.159, -2.735, 8.344], [-10.659, -3.875, 8.344], [-14.08, 2.051, 8.344], [-0.921, 4.786, 8.344], [-2.5, 1.14, 8.344], [0.0, 0.0, 8.344], [-3.421, 5.926, 8.344], [-5.0, 2.279, 8.344], [-5.921, 7.065, 8.344], [-4.54, -0.114, 7.0], [-5.461, 4.672, 7.0], [-7.04, 1.026, 7.0], [-7.961, 5.812, 7.0], [-9.54, 2.165, 7.0], [-11.119, -1.482, 7.0], [-8.619, -2.621, 7.0], [-12.04, 3.305, 7.0], [-13.619, -0.342, 7.0], [-0.461, 2.393, 7.0], [-12.698, -5.128, 7.0], [-1.382, 7.179, 7.0], [-2.961, 3.533, 7.0], [-3.882, 8.319, 7.0]]}, "structure_after_dft": {"cell_A": [[-1.842, 9.572, 0.0], [-14.738, -6.382, 0.0], [0.0, 0.0, 26.31]], "symbols": ["Pt", "Se", "Se", "Pt", "Se", "Se", "Pt", "Se", "Se", "Pt", "Se", "Se", "Pt", "Se", "Se", "Pt", "Se", "Se", "Pt", "Se", "Se", "Pt", "Se", "Se", "Pt", "Se", "Se", "Pt", "Se", "Se", "Pt", "Se", "Se", "Pt", "Se", "Se", "Pt", "Se", "Se", "Al", "Al", "Al", "Al", "Al", "Al", "Al", "Al", "Al", "Al", "Al", "Al", "Al", "Al", "Al", "Al", "Al", "Al", "Al", "Al", "Al", "Al", "Al", "Al", "Al", "Al", "Al", "Al", "Al", "Al", "Al", "Al", "Al", "Al", "Al", "Al", "Al", "Al", "Al", "Al", "Al", "Al", "Al", "Al", "Al", "Al", "Al", "Al", "Al", "Al", "Al", "Al", "Al", "Al", "Al", "Al", "Al", "Al", "Al", "Al", "Al", "Al", "Al", "Al", "Al", "Al", "Al", "Al", "Al", "Al", "Al", "Al", "Al", "Al", "Al", "Al", "Al", "Al", "Al", "Al", "Al", "Al", "Al", "Al"], "positions_A": [[-13.851, 5.062, 17.893], [-13.852, 7.218, 19.225], [-12.048, 6.11, 16.554], [-15.707, 8.209, 17.864], [-15.712, 10.305, 19.221], [-13.855, 9.342, 16.497], [-10.181, 5.037, 17.836], [-10.15, 7.178, 19.159], [-8.378, 6.083, 16.376], [-12.025, 8.271, 17.861], [-12.006, 10.41, 19.185], [-10.23, 9.308, 16.485], [-13.874, 11.421, 17.877], [-13.849, 13.536, 19.22], [-12.058, 12.518, 16.435], [-8.326, 8.21, 17.76], [-8.312, 10.36, 19.083], [-6.477, 9.232, 16.352], [-10.184, 11.443, 17.778], [-10.158, 13.558, 19.101], [-8.363, 12.475, 16.335], [-4.632, 8.184, 17.729], [-4.637, 10.271, 19.09], [-2.714, 9.288, 16.442], [-6.464, 11.373, 17.757], [-6.499, 13.531, 19.058], [-4.604, 12.366, 16.378], [-8.337, 14.583, 17.71], [-8.33, 16.698, 19.039], [-6.479, 15.678, 16.309], [-0.951, 8.213, 17.872], [-0.957, 10.382, 19.206], [0.871, 9.257, 16.545], [-2.783, 11.378, 17.805], [-2.808, 13.457, 19.167], [-0.898, 12.51, 16.498], [-4.635, 14.565, 17.803], [-4.667, 16.721, 19.119], [-2.789, 15.581, 16.469], [-0.033, 0.017, 14.074], [-0.929, 4.837, 14.139], [-2.54, 1.21, 14.178], [-3.427, 5.956, 14.035], [-5.017, 2.321, 14.021], [-6.551, -1.392, 14.03], [-5.941, 7.081, 14.142], [-7.511, 3.418, 14.046], [-9.05, -0.247, 14.059], [-10.628, -3.875, 14.092], [-9.979, 4.479, 14.139], [-11.575, 0.84, 14.138], [-13.179, -2.765, 14.106], [-14.064, 2.086, 14.115], [-12.694, -5.118, 12.747], [-13.625, -0.349, 12.744], [-0.49, 2.394, 12.753], [-1.373, 7.215, 12.736], [-2.955, 3.562, 12.71], [-4.525, -0.1, 12.706], [-3.914, 8.333, 12.753], [-5.471, 4.697, 12.729], [-7.033, 1.028, 12.73], [-8.606, -2.643, 12.744], [-7.954, 5.793, 12.705], [-9.542, 2.133, 12.722], [-11.114, -1.499, 12.742], [-12.031, 3.291, 12.742], [-10.659, -3.875, 11.221], [-11.58, 0.912, 11.221], [-13.159, -2.735, 11.221], [-14.08, 2.051, 11.221], [-0.921, 4.786, 11.221], [-2.5, 1.14, 11.221], [0.0, 0.0, 11.221], [-3.421, 5.926, 11.221], [-5.0, 2.279, 11.221], [-6.579, -1.368, 11.221], [-5.921, 7.065, 11.221], [-7.5, 3.419, 11.221], [-9.08, -0.228, 11.221], [-10.001, 4.558, 11.221], [-8.619, -2.621, 9.876], [-9.54, 2.165, 9.876], [-11.119, -1.482, 9.876], [-12.04, 3.305, 9.876], [-13.619, -0.342, 9.876], [-0.461, 2.393, 9.876], [-12.698, -5.128, 9.876], [-1.382, 7.179, 9.876], [-2.961, 3.533, 9.876], [-4.54, -0.114, 9.876], [-3.882, 8.319, 9.876], [-5.461, 4.672, 9.876], [-7.04, 1.026, 9.876], [-7.961, 5.812, 9.876], [-6.579, -1.368, 8.407], [-7.5, 3.419, 8.407], [-9.08, -0.228, 8.407], [-10.001, 4.558, 8.407], [-11.58, 0.912, 8.407], [-13.159, -2.735, 8.407], [-10.659, -3.875, 8.407], [-14.08, 2.051, 8.407], [-0.921, 4.786, 8.407], [-2.5, 1.14, 8.407], [0.0, 0.0, 8.407], [-3.421, 5.926, 8.407], [-5.0, 2.279, 8.407], [-5.921, 7.065, 8.407], [-4.54, -0.114, 7.071], [-5.461, 4.672, 7.071], [-7.04, 1.026, 7.071], [-7.961, 5.812, 7.071], [-9.54, 2.165, 7.071], [-11.119, -1.482, 7.071], [-8.619, -2.621, 7.071], [-12.04, 3.305, 7.071], [-13.619, -0.342, 7.071], [-0.461, 2.393, 7.071], [-12.698, -5.128, 7.071], [-1.382, 7.179, 7.071], [-2.961, 3.533, 7.071], [-3.882, 8.319, 7.071]]}}, {"contact_thickness": "7 planes", "contact_strains": [-0.0003, -0.0293], "area_A2": 152.83, "weight": 0.5, "values": {"electron_barrier_eV": null, "hole_barrier_eV": null, "work_function_of_slab_underside_eV": 4.045, "vacuum_level_change_on_adding_sheet_eV": 0.787, "rigid_work_of_separation_J_per_m2": 0.826, "spacing_between_outer_planes_A": 2.392}, "largest_force_eV_per_A": 0.014, "structure_from_learned_potential": {"cell_A": [[-1.842, 9.572, 0.0], [-14.738, -6.382, 0.0], [0.0, 0.0, 27.763]], "symbols": ["Pt", "Se", "Se", "Pt", "Se", "Se", "Pt", "Se", "Se", "Pt", "Se", "Se", "Pt", "Se", "Se", "Pt", "Se", "Se", "Pt", "Se", "Se", "Pt", "Se", "Se", "Pt", "Se", "Se", "Pt", "Se", "Se", "Pt", "Se", "Se", "Pt", "Se", "Se", "Pt", "Se", "Se", "Al", "Al", "Al", "Al", "Al", "Al", "Al", "Al", "Al", "Al", "Al", "Al", "Al", "Al", "Al", "Al", "Al", "Al", "Al", "Al", "Al", "Al", "Al", "Al", "Al", "Al", "Al", "Al", "Al", "Al", "Al", "Al", "Al", "Al", "Al", "Al", "Al", "Al", "Al", "Al", "Al", "Al", "Al", "Al", "Al", "Al", "Al", "Al", "Al", "Al", "Al", "Al", "Al", "Al", "Al", "Al", "Al", "Al", "Al", "Al", "Al", "Al", "Al", "Al", "Al", "Al", "Al", "Al", "Al", "Al", "Al", "Al", "Al", "Al", "Al", "Al", "Al", "Al", "Al", "Al", "Al", "Al", "Al", "Al", "Al", "Al", "Al", "Al", "Al", "Al", "Al", "Al", "Al", "Al", "Al", "Al", "Al", "Al"], "positions_A": [[-28.316, -1.76, 19.372], [-28.278, 0.38, 20.702], [-26.53, -0.728, 17.998], [-30.15, 1.403, 19.395], [-30.131, 3.52, 20.743], [-28.36, 2.496, 17.953], [-24.611, -1.823, 19.252], [-24.606, 0.327, 20.58], [-22.763, -0.797, 17.866], [-26.472, 1.415, 19.262], [-26.429, 3.538, 20.588], [-24.642, 2.437, 17.821], [-28.306, 4.592, 19.327], [-28.28, 6.723, 20.666], [-26.518, 5.642, 17.867], [-22.75, 1.33, 19.24], [-22.793, 3.488, 20.558], [-20.872, 2.338, 17.909], [-24.62, 4.559, 19.178], [-24.615, 6.661, 20.543], [-22.719, 5.629, 17.843], [-19.071, 1.349, 19.342], [-19.113, 3.446, 20.703], [-17.192, 2.476, 18.054], [-20.915, 4.523, 19.286], [-20.947, 6.668, 20.646], [-19.048, 5.564, 18.003], [-22.757, 7.728, 19.238], [-22.781, 9.812, 20.617], [-20.827, 8.821, 17.998], [-15.403, 1.404, 19.41], [-15.392, 3.551, 20.762], [-13.613, 2.466, 18.073], [-17.247, 4.566, 19.4], [-17.253, 6.67, 20.763], [-15.415, 5.695, 18.04], [-19.07, 7.741, 19.384], [-19.081, 9.897, 20.746], [-17.253, 8.808, 18.075], [-0.048, -0.041, 15.591], [-0.902, 4.855, 15.6], [-2.51, 1.237, 15.596], [-3.489, 5.948, 15.561], [-5.019, 2.306, 15.504], [-6.595, -1.335, 15.496], [-5.974, 7.174, 15.591], [-7.53, 3.431, 15.53], [-9.106, -0.228, 15.502], [-10.62, -3.895, 15.541], [-9.963, 4.512, 15.492], [-11.563, 0.83, 15.578], [-13.169, -2.822, 15.599], [-14.039, 2.067, 15.58], [-12.705, -5.154, 14.219], [-13.616, -0.35, 14.218], [-0.47, 2.397, 14.211], [-1.386, 7.197, 14.222], [-2.955, 3.59, 14.214], [-4.539, -0.065, 14.186], [-3.914, 8.331, 14.212], [-5.494, 4.689, 14.207], [-7.055, 1.033, 14.184], [-8.613, -2.623, 14.2], [-7.955, 5.84, 14.177], [-9.548, 2.143, 14.161], [-11.136, -1.525, 14.197], [-12.029, 3.286, 14.214], [-10.659, -3.875, 12.7], [-11.58, 0.912, 12.7], [-13.159, -2.735, 12.7], [-14.08, 2.051, 12.7], [-0.921, 4.786, 12.7], [-2.5, 1.14, 12.7], [0.0, 0.0, 12.7], [-3.421, 5.926, 12.7], [-5.0, 2.279, 12.7], [-6.579, -1.368, 12.7], [-5.921, 7.065, 12.7], [-7.5, 3.419, 12.7], [-9.08, -0.228, 12.7], [-10.001, 4.558, 12.7], [-8.619, -2.621, 11.262], [-9.54, 2.165, 11.262], [-11.119, -1.482, 11.262], [-12.04, 3.305, 11.262], [-13.619, -0.342, 11.262], [-0.461, 2.393, 11.262], [-12.698, -5.128, 11.262], [-1.382, 7.179, 11.262], [-2.961, 3.533, 11.262], [-4.54, -0.114, 11.262], [-3.882, 8.319, 11.262], [-5.461, 4.672, 11.262], [-7.04, 1.026, 11.262], [-7.961, 5.812, 11.262], [-6.579, -1.368, 9.835], [-7.5, 3.419, 9.835], [-9.08, -0.228, 9.835], [-10.001, 4.558, 9.835], [-11.58, 0.912, 9.835], [-13.159, -2.735, 9.835], [-10.659, -3.875, 9.835], [-14.08, 2.051, 9.835], [-0.921, 4.786, 9.835], [-2.5, 1.14, 9.835], [0.0, 0.0, 9.835], [-3.421, 5.926, 9.835], [-5.0, 2.279, 9.835], [-5.921, 7.065, 9.835], [-4.54, -0.114, 8.359], [-5.461, 4.672, 8.359], [-7.04, 1.026, 8.359], [-7.961, 5.812, 8.359], [-9.54, 2.165, 8.359], [-11.119, -1.482, 8.359], [-8.619, -2.621, 8.359], [-12.04, 3.305, 8.359], [-13.619, -0.342, 8.359], [-0.461, 2.393, 8.359], [-12.698, -5.128, 8.359], [-1.382, 7.179, 8.359], [-2.961, 3.533, 8.359], [-3.882, 8.319, 8.359], [-2.5, 1.14, 7.0], [-3.421, 5.926, 7.0], [-5.0, 2.279, 7.0], [-5.921, 7.065, 7.0], [-7.5, 3.419, 7.0], [-9.08, -0.228, 7.0], [-6.579, -1.368, 7.0], [-10.001, 4.558, 7.0], [-11.58, 0.912, 7.0], [-13.159, -2.735, 7.0], [-10.659, -3.875, 7.0], [-14.08, 2.051, 7.0], [-0.921, 4.786, 7.0], [0.0, 0.0, 7.0]]}, "structure_after_dft": {"cell_A": [[-1.842, 9.572, 0.0], [-14.738, -6.382, 0.0], [0.0, 0.0, 27.763]], "symbols": ["Pt", "Se", "Se", "Pt", "Se", "Se", "Pt", "Se", "Se", "Pt", "Se", "Se", "Pt", "Se", "Se", "Pt", "Se", "Se", "Pt", "Se", "Se", "Pt", "Se", "Se", "Pt", "Se", "Se", "Pt", "Se", "Se", "Pt", "Se", "Se", "Pt", "Se", "Se", "Pt", "Se", "Se", "Al", "Al", "Al", "Al", "Al", "Al", "Al", "Al", "Al", "Al", "Al", "Al", "Al", "Al", "Al", "Al", "Al", "Al", "Al", "Al", "Al", "Al", "Al", "Al", "Al", "Al", "Al", "Al", "Al", "Al", "Al", "Al", "Al", "Al", "Al", "Al", "Al", "Al", "Al", "Al", "Al", "Al", "Al", "Al", "Al", "Al", "Al", "Al", "Al", "Al", "Al", "Al", "Al", "Al", "Al", "Al", "Al", "Al", "Al", "Al", "Al", "Al", "Al", "Al", "Al", "Al", "Al", "Al", "Al", "Al", "Al", "Al", "Al", "Al", "Al", "Al", "Al", "Al", "Al", "Al", "Al", "Al", "Al", "Al", "Al", "Al", "Al", "Al", "Al", "Al", "Al", "Al", "Al", "Al", "Al", "Al", "Al", "Al"], "positions_A": [[-28.311, -1.765, 19.365], [-28.278, 0.368, 20.695], [-26.506, -0.728, 17.99], [-30.15, 1.388, 19.393], [-30.142, 3.506, 20.73], [-28.341, 2.485, 17.966], [-24.604, -1.827, 19.283], [-24.608, 0.33, 20.591], [-22.763, -0.79, 17.883], [-26.471, 1.412, 19.289], [-26.431, 3.523, 20.617], [-24.644, 2.447, 17.843], [-28.3, 4.575, 19.354], [-28.289, 6.718, 20.669], [-26.5, 5.63, 17.912], [-22.75, 1.341, 19.272], [-22.789, 3.502, 20.568], [-20.89, 2.34, 17.895], [-24.621, 4.56, 19.226], [-24.601, 6.67, 20.56], [-22.743, 5.646, 17.832], [-19.07, 1.356, 19.314], [-19.098, 3.437, 20.673], [-17.18, 2.476, 18.01], [-20.922, 4.536, 19.315], [-20.952, 6.703, 20.629], [-19.073, 5.553, 17.982], [-22.758, 7.739, 19.241], [-22.763, 9.823, 20.602], [-20.828, 8.829, 17.959], [-15.397, 1.408, 19.396], [-15.394, 3.558, 20.728], [-13.586, 2.454, 18.058], [-17.251, 4.563, 19.375], [-17.259, 6.658, 20.732], [-15.4, 5.689, 18.014], [-19.072, 7.755, 19.384], [-19.084, 9.926, 20.711], [-17.247, 8.795, 18.056], [-0.02, -0.029, 15.582], [-0.906, 4.815, 15.595], [-2.513, 1.189, 15.614], [-3.454, 5.937, 15.553], [-5.008, 2.302, 15.51], [-6.591, -1.342, 15.482], [-5.967, 7.14, 15.634], [-7.527, 3.432, 15.586], [-9.086, -0.232, 15.522], [-10.619, -3.895, 15.54], [-9.967, 4.534, 15.485], [-11.555, 0.844, 15.581], [-13.155, -2.799, 15.604], [-14.043, 2.046, 15.572], [-12.694, -5.151, 14.213], [-13.616, -0.359, 14.219], [-0.467, 2.385, 14.221], [-1.38, 7.181, 14.217], [-2.955, 3.559, 14.199], [-4.532, -0.086, 14.167], [-3.905, 8.322, 14.222], [-5.485, 4.688, 14.217], [-7.047, 1.045, 14.191], [-8.612, -2.619, 14.195], [-7.944, 5.827, 14.156], [-9.534, 2.148, 14.155], [-11.122, -1.515, 14.184], [-12.03, 3.286, 14.214], [-10.659, -3.875, 12.668], [-11.58, 0.912, 12.668], [-13.159, -2.735, 12.668], [-14.08, 2.051, 12.668], [-0.921, 4.786, 12.668], [-2.5, 1.14, 12.668], [0.0, 0.0, 12.668], [-3.421, 5.926, 12.668], [-5.0, 2.279, 12.668], [-6.579, -1.368, 12.668], [-5.921, 7.065, 12.668], [-7.5, 3.419, 12.668], [-9.08, -0.228, 12.668], [-10.001, 4.558, 12.668], [-8.619, -2.621, 11.254], [-9.54, 2.165, 11.254], [-11.119, -1.482, 11.254], [-12.04, 3.305, 11.254], [-13.619, -0.342, 11.254], [-0.461, 2.393, 11.254], [-12.698, -5.128, 11.254], [-1.382, 7.179, 11.254], [-2.961, 3.533, 11.254], [-4.54, -0.114, 11.254], [-3.882, 8.319, 11.254], [-5.461, 4.672, 11.254], [-7.04, 1.026, 11.254], [-7.961, 5.812, 11.254], [-6.579, -1.368, 9.851], [-7.5, 3.419, 9.851], [-9.08, -0.228, 9.851], [-10.001, 4.558, 9.851], [-11.58, 0.912, 9.851], [-13.159, -2.735, 9.851], [-10.659, -3.875, 9.851], [-14.08, 2.051, 9.851], [-0.921, 4.786, 9.851], [-2.5, 1.14, 9.851], [0.0, 0.0, 9.851], [-3.421, 5.926, 9.851], [-5.0, 2.279, 9.851], [-5.921, 7.065, 9.851], [-4.54, -0.114, 8.378], [-5.461, 4.672, 8.378], [-7.04, 1.026, 8.378], [-7.961, 5.812, 8.378], [-9.54, 2.165, 8.378], [-11.119, -1.482, 8.378], [-8.619, -2.621, 8.378], [-12.04, 3.305, 8.378], [-13.619, -0.342, 8.378], [-0.461, 2.393, 8.378], [-12.698, -5.128, 8.378], [-1.382, 7.179, 8.378], [-2.961, 3.533, 8.378], [-3.882, 8.319, 8.378], [-2.5, 1.14, 7.013], [-3.421, 5.926, 7.013], [-5.0, 2.279, 7.013], [-5.921, 7.065, 7.013], [-7.5, 3.419, 7.013], [-9.08, -0.228, 7.013], [-6.579, -1.368, 7.013], [-10.001, 4.558, 7.013], [-11.58, 0.912, 7.013], [-13.159, -2.735, 7.013], [-10.659, -3.875, 7.013], [-14.08, 2.051, 7.013], [-0.921, 4.786, 7.013], [0.0, 0.0, 7.013]]}}], "notes_on_the_results": {"why_null": "Values of electron_barrier_eV and hole_barrier_eV that aren't known to be sound are left out.", "notes": ["some of the sheet's atoms lie about a bond's length from the contact's, so mixed states may lie in its gap"]}, "run_times": ["starting structure from the learned potential PET-MAD, 2 runs (123 to 137 atoms): 112 to 118 s each on 16 vCPUs (AMD EPYC).", "r²SCAN+rVV10 relaxation in our DFT code, 2 runs (123 to 137 atoms): 183 to 208 s each on 60 vCPUs (AMD EPYC).", "r²SCAN+rVV10 single point in our DFT code, 2 runs (123 to 137 atoms): 162 to 181 s each on 60 vCPUs (AMD EPYC).", "r²SCAN+rVV10 single points on the whole and its two parts in our DFT code, 2 runs (123 to 137 atoms): 128 to 169 s each on 60 vCPUs (AMD EPYC).", "single point in r²SCAN+rVV10, in our DFT code, 2 runs (84 to 98 atoms): 38 to 48 s each on 16 vCPUs (AMD EPYC)."]}